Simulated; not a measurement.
{"formula": "La6N5", "space_group": "C2/m", "property": "orbital make-up of the electronic states", "method": {"name": "r²SCAN, with Löwdin's projections of the states", "program": "our DFT code", "known_error": "In our tests on 61 crystals, our DFT code and VASP agreed within 0.05 eV on a centre and 1 point on a share nine times in ten, but another choice of orbitals often changes a share by 10 to 60% of itself, and typically moves a centre by 0.1 eV, or by 0.3 for an early metal's d and 0.7 for a metal's p."}, "notes": ["Our DFT code projects the states on free atoms' orbitals, made orthogonal by Löwdin's method, and our own script averages over energy, so counts and shares are approximate.", "A shell's centre is the mean energy of the middle 80% of its filled states, over all its element's atoms, and its marks are the means around their 10% and 90% points. Its count includes its share of the bonds, so a formally empty shell has one too.", "What a shell has below the lowest energy that is counted, as in the 2s bands of N, O and F, is left out, so its count can be short.", "Energies are from the Fermi level, and states are counted down to −12 eV. A shell may have gaps between its marks, so its centre is a mean and needn't be a level. Weight in a distant band can pull a mark far out, and the centre too.", "Densities of states are of both spins, and are converged to about 5%, except beside narrow peaks and in dips. Those at the Fermi level are averaged over about 0.1 eV, so beside a steep edge they take in its tail.", "The rest of the states lies in shells that aren't named, such as most elements' outer s, or in no orbital, as between the atoms. Most metals' empty p shells aren't projected on, so their neighbours' counts and shares take in part of that weight.", "The d shell of La is wide enough to take in part of the neighbours' states, so its weight in the filled states and at the Fermi level can be too high.", "The f shell of La is empty in the free atom, so its count is mixed in from other states, and its weight in the filled states and at the Fermi level depends much on the projection.", "The remaining notes are on the crystal's structure and ground state.", "r²SCAN can give a metal moments that are too large, or that the real one lacks, and can choose the wrong order."], "structure": {"cell": {"a": 6.51, "b": 11.267, "c": 6.49, "beta": 109.92}, "sites": [["La", "4i", 0.2329, 0, 0.7638], ["La", "8j", 0.2407, 0.1757, 0.2462], ["N", "2a", 0, 0, 0], ["N", "4g", 0, 0.3244, 0], ["N", "4h", 0, 0.1637, 0.5]], "relaxed_in": "r²SCAN", "starting_structure": "a calculated one from the Alexandria database"}, "values": {"filled_shells": {"La 5d": {"electrons_per_atom": 1.6, "centre_eV": -2.42, "lower_mark_eV": -3.6, "upper_mark_eV": -0.4}, "La 4f": {"electrons_per_atom": 0.2, "centre_eV": -2.35, "lower_mark_eV": -3.3, "upper_mark_eV": -0.6}, "N 2p": {"electrons_per_atom": 3.9, "centre_eV": -2.68, "lower_mark_eV": -3.5, "upper_mark_eV": -1.8}}, "states_at_the_fermi_level_per_eV_per_atom": 0.31, "mean_states_per_eV_per_atom_in_ranges_from_the_fermi_level": {"−1.5 to 0 eV": 0.19, "−0.3 to 0 eV": 0.28, "0 to 0.3 eV": 0.36, "0 to 1.5 eV": 0.56}, "shares_at_the_fermi_level_percent": {"La 5d": 81, "La 4f": 8, "N 2p": 6, "the rest": 4}, "states_at_the_fermi_level_per_eV_per_atom_of_its_element": {"La 5d": 0.47, "La 4f": 0.047, "N 2p": 0.042}}, "ground_state": {"method": "r²SCAN", "program": "our DFT code", "energy_above_hull_meV_per_atom": 0, "magnetic_order": "ferromagnetic"}, "notes_on_the_results": {"notes": ["Within 1.5 eV of the Fermi level the density of states, per eV and atom and averaged over about 0.1 eV, is highest (0.76) at +1.25 eV. Within 1.5 eV of the Fermi level it is lowest (0.011) at −1.25 eV."]}, "run_times": {"this_property": ["Our DFT code, r²SCAN single point with density of states (11 atoms, 294 k-points, 1,584-point k-mesh for the density of states, spin-polarised): 1.8 min on 16 vCPUs (AMD EPYC)."]}}